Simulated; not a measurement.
{"formula": "Ca6Pb2NF", "space_group": "Fm-3m", "property": "effective masses", "method": {"name": "r²SCAN without spin–orbit coupling or phonons, as the bare bands' conductivity masses, averaged over each edge's carriers at 300 K", "program": "The DFT code and BoltzTraP2 26.3.1"}, "notes": ["The distance to the next band is the least at one k-point, among the states within 0.1 eV of the edge.", "Spin–orbit coupling on its heavy atoms can change the masses markedly.", "The remaining notes are on the crystal's structure and ground state.", "The ground state's two gaps alone don't show whether spin–orbit coupling has inverted the bands.", "Without spin–orbit coupling, the gap in r²SCAN of a compound of Pb, Bi or Po can be far wider than the real one, as it is in PbTe and Bi₂Te₃.", "With spin–orbit coupling a gap in r²SCAN is usually too narrow, unless the bands are inverted, so it needn't be nearer the real one than the gap without."], "caution": "Some of these results are doubtful; see the notes after them.", "values": {"electron_mass_mₑ": 0.14, "electron_density_of_states_mass_mₑ": 0.34, "effective_density_of_conduction_states_at_300_K_per_cm3": 5e+18, "conduction_bottom_at": "Γ", "distance_to_the_next_conduction_band_eV": 0.0, "hole_mass_mₑ": 0.1, "hole_density_of_states_mass_mₑ": 0.46, "effective_density_of_valence_states_at_300_K_per_cm3": 7.8e+18, "valence_top_at": "Γ", "distance_to_the_next_valence_band_eV": 0.0}, "structure": {"cell": {"a": 9.828}, "sites": [["Ca", "24e", 0.2406, 0, 0], ["Pb", "8c", 0.25, 0.25, 0.25], ["N", "4a", 0, 0, 0], ["F", "4b", 0.5, 0.5, 0.5]], "relaxed_in": "r²SCAN", "starting_structure": "a calculated one from the Alexandria database"}, "ground_state": {"method": "r²SCAN", "program": "dft", "energy_above_hull_meV_per_atom": 0, "magnetic_order": "none"}, "notes_on_the_results": {"notes": ["Two bands meet at the conduction bottom, to within 5 meV.", "Three bands meet at the valence top, to within 5 meV.", "Spin–orbit coupling may invert these bands, which would make these masses false."], "on_the_method": {"known_error": "Spin–orbit coupling takes much of this crystal's gap, so these masses can be far off, which our tests don't cover."}}, "run_times": {"this_property": ["r²SCAN single point with band energies, 3 runs (10 atoms, 5×5×5 k-mesh): from 7 s (bands at 16 k-points) to 17 s (bands at 50 k-points) on 4 vCPUs, summing to 41 s.", "r²SCAN single point with band energies, 3 runs (10 atoms, 5×5×5 k-mesh): from 6 s (bands at 142 k-points) to 10 s (bands at 320 k-points) on 16 vCPUs, summing to 24 s.", "BoltzTraP2, band interpolation and Boltzmann transport (10 atoms, 5 bands, 233 irreducible k-points): 5 s on 4 vCPUs (Intel Xeon).", "Together these used 9.5 vCPU-minutes."]}}